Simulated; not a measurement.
{"formula": "Ag3In5", "space_group": "P6_3/mcm", "property": "Bader charges", "method": {"name": "r²SCAN, with Bader's analysis of the density", "program": "our DFT code", "known_error": "In our tests on over 100 crystals, our DFT code's and VASP's mean charges of an element differed by 0.01 e in the median, and by about 0.3 e at most, in perchlorates, where our DFT code's match a calculation with all the electrons."}, "notes": ["Sites are numbered by element in the order of the structure's list, and are given only where an element's atoms differ by 0.05 e or more.", "A Bader charge is not an oxidation state: in a salt it's usually smaller, and in an alloy it also counts how the atoms share the space.", "Our own script averages the atoms' charges, and gives any maximum of the density on a bond between two like atoms of a non-metal or metalloid to those atoms.", "Electrons between the atoms, as in an electride, count as an atom's unless the density has a maximum there."], "structure": {"cell": {"a": 8.54, "c": 5.728}, "sites": [["Ag", "6g", 0.4175, 0, 0.25], ["In", "4d", "1/3", "2/3", 0], ["In", "6g", 0.771, 0, 0.25]], "relaxed_in": "r²SCAN", "starting_structure": "a calculated one from the Alexandria database"}, "values": {"mean_charges_e": {"Ag": -0.36, "In": 0.21}, "charges_of_unlike_sites_e": {"In1": 0.25, "In2": 0.19}, "mean_basin_volumes_Å3": {"Ag": 21.4, "In": 23.3}}, "ground_state": {"method": "r²SCAN", "program": "our DFT code", "energy_above_hull_meV_per_atom": 109, "magnetic_order": "none"}, "run_times": {"this_property": ["Our DFT code, r²SCAN single point with Bader charges (16 atoms, 324 k-points): 26 s on 4 vCPUs (AMD EPYC)."]}}